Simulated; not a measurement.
{"material": "amorphous Si₃₅Al₂₆Ca₂₃B₁₆ oxide", "family": "silicate glasses and oxynitrides", "design": {"base": "Si", "second": "Ca", "second_percent": 23, "third": "B", "third_percent": 16, "fourth": "Al", "fourth_percent": 26, "nitrogen": 0}, "nominal_atomic_percent": {"Al": 10.16, "B": 6.25, "Ca": 8.98, "O": 60.94, "Si": 13.67}, "method": "The learned potential PET-MAD-S 1.6 cooled 6 melts of about 99 atoms (starting temperature 3900 to 4400 K) at 110 to 120 K/ps, with its pressure corrected to DFT's, to 45% of their starting temperature, and then to 300 K in a few ps. r²SCAN+rVV10 then relaxed each glass's atoms and volume at 0 K. Springs kept the hot anions from pairing. So fast a quench leaves more disorder than a real glass has, and the composition may really crystallise or unmix. VASP then calculated the cells in r²SCAN+rVV10 at one k-point, without spin. A cell counts as relaxed if no force is over 0.15 eV/Å. A learned potential proposes how the ions follow a strain or a field, and directions in which it slides are pinned. That can leave one cell's modulus a fifth too high. The moduli are Voigt's averages, an upper bound. Neighbours are counted within 1.32 times the cation's usual distance to its three nearest anions, and their means are over the cations. The mean bond length averages each kind of bond's median. The formation energy is from the elements' crystals and molecules, whose runs had their own cutoff and k-meshes, with no correction. The electrons' responses are plain r²SCAN's. The spectrum is of independent electrons on a finer mesh, with the empty bands raised by HSE06's shift. Tauc's line is fitted where α is 30,000 to 200,000 per cm, and no gap is given where it ends well below the cells' lowest transitions. The index is at 633 nm, from ε∞ in a finite field, with that spectrum's dispersion.", "check_against_measurements": {"summary": "Against measurements on dense films and bulk glasses of oxides and oxynitrides, this method's mean error, and its root-mean-square error in a change, were: density 1% low and 5% (45 cases); Young's modulus 18% low and 21% (29 cases); index 1% high and 3% (34 cases); dielectric constant κ 3% low and 37% (76 cases); Tauc gap 13% low and 23% (31 cases, and 1 with no value). Over amorphous materials of all sorts, they were 1% high and 2% for 50 bond lengths, and 1% high and 13% for 53 coordination numbers. No formation energy or thermal conductivity was compared.", "properties": {"density": {"bar": "met", "least_change_taken_as_resolved": "12%"}, "Young's modulus": {"bar": "missed, with an error in a change of 21% (23% among films), against a bar of 11% and 64% for predicting no change", "least_change_taken_as_resolved": "26%"}, "refractive index": {"bar": "missed, with an error in a change of 4.1% among films, against a bar of 3.5% and 19% for predicting no change", "least_change_taken_as_resolved": "7%"}, "dielectric constant κ": {"bar": "missed, with an error in a change of 37% (45% among films), against a bar of 15% and 90% for predicting no change", "least_change_taken_as_resolved": "57%"}, "Tauc gap": {"bar": "missed, with an error in a change of 23%, against a bar of 9% and 39% for predicting no change", "least_change_taken_as_resolved": "26%"}, "mean bond length": {"bar": "missed, with an error in a change of 2.7% among films, against a bar of 2% and 22% for predicting no change", "least_change_taken_as_resolved": "4%"}, "mean coordination number": {"bar": "missed, with an error in a change of 13% (15% among films), against a bar of 10% and 69% for predicting no change", "least_change_taken_as_resolved": "17%"}}}, "density_g_per_cm3": {"mean": 2.616, "standard_error": 0.025, "cells": 6}, "youngs_modulus_gpa": {"mean": 71.607, "standard_error": 2.934, "cells": 6}, "refractive_index": {"mean": 1.582, "standard_error": 0.006, "cells": 4}, "static_dielectric_constant": {"mean": 6.776, "standard_error": 0.11, "cells": 4}, "tauc_gap_ev": {"mean": 6.645, "standard_error": 0.063, "cells": 4}, "mean_coordination": {"mean": 4.464, "standard_error": 0.031, "cells": 6}, "mean_bond_length_angstrom": {"mean": 1.894, "standard_error": 0.007, "cells": 6}, "formation_energy_ev_per_atom": {"mean": -3.076, "standard_error": 0.005, "cells": 6}, "reuss_lower_bound_on_youngs_modulus_gpa": 60.074, "neighbours": {"Al": {"O": {"number": 4.18, "median_distance_angstrom": 1.76}}, "B": {"O": {"number": 3.189, "median_distance_angstrom": 1.383}}, "Ca": {"O": {"number": 6.333, "median_distance_angstrom": 2.423}}, "O": {"Al": {"number": 0.702, "median_distance_angstrom": 1.76}, "B": {"number": 0.325, "median_distance_angstrom": 1.383}, "Ca": {"number": 0.942, "median_distance_angstrom": 2.423}, "Si": {"number": 0.895, "median_distance_angstrom": 1.628}}, "Si": {"O": {"number": 4.012, "median_distance_angstrom": 1.628}}}, "spectrum": {"note": "Near and below the gap it includes the defect states that so fast a quench leaves.", "photon_energy_ev": [5.6, 6.1, 6.6, 7.1, 7.6, 8.1, 8.6, 9.1, 9.6], "epsilon_2": [0.001, 0.008, 0.036, 0.091, 0.239, 0.458, 0.86, 1.317, 1.77]}, "notes_on_the_results": {"remarks": ["HSE06's highest filled and lowest empty levels at Γ, which may be a defect's, lie 5.47, 5.87, 5.90, 5.55 eV apart in the cells. It puts the six levels on each side of the gap 1.20 eV further apart, on average, than r²SCAN does.", "Tauc's line is fitted to the cells' mean r²SCAN spectrum of independent electrons, raised by that much, where α is 30,000 to 200,000 cm⁻¹. α first reaches 10,000 cm⁻¹ at 6.80 eV and 100,000 cm⁻¹ at 8.15 eV.", "The cells' own indices are 1.577, 1.567, 1.594, 1.588, and those cells' mean density is 2.612 g/cm³."]}, "run_times": ["melt and quench on the learned potential PET-MAD-S 1.6 (with VASP's single points, to correct its pressure), 6 runs (97 to 102 atoms): 5,633 to 8,562 s each on 4 vCPUs (AMD EPYC).", "r²SCAN+rVV10 relaxation in VASP, 6 runs (97 to 102 atoms): 373 to 1,084 s each on 16 vCPUs (AMD EPYC, Intel Xeon).", "r²SCAN response to a field in VASP, 4 runs (97 to 100 atoms): 844 to 1,570 s each on 16 vCPUs (Intel Xeon).", "r²SCAN response to a field in VASP (again, by damped steps, as the Born charges had missed their sum rule), 2 runs (97 to 100 atoms): 1,773 to 2,065 s each on 16 vCPUs (AMD EPYC).", "r²SCAN+rVV10 force constants in VASP, 4 runs (97 to 100 atoms): 592 to 846 s each on 16 vCPUs (AMD EPYC, Intel Xeon).", "r²SCAN+rVV10 elastic constants in VASP, 6 runs (97 to 102 atoms): 744 to 1,489 s each on 16 vCPUs (AMD EPYC, Intel Xeon).", "HSE06 levels in VASP, 4 runs (97 to 100 atoms): 164 to 469 s each on 16 vCPUs (AMD EPYC).", "r²SCAN optical spectrum in VASP, 4 runs (97 to 100 atoms): 510 to 711 s each on 16 vCPUs (AMD EPYC, Intel Xeon)."]}